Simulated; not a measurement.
{"formula": "Sc2NiPd", "space_group": "P4/mmm", "property": "plasma frequency and Fermi velocity", "method": {"name": "r²SCAN", "program": "The DFT code and BoltzTraP2 26.3.1", "known_error": "In our tests on 28 metals, its plasma frequencies missed the measured ones by 13% in the median and were mostly too high, most of all in the magnets Fe and FeSn, at 1.7 and 2.6 times the measured."}, "notes": ["BoltzTraP2 interpolated the bands from 676 irreducible k-points. The sums over the Fermi surface are at 300 K, without spin–orbit coupling. The plasma frequency is Drude's, unscreened. All electrons are taken to have one mean free path λ, which isn't calculated. Correlations that make electrons heavier are left out."], "caution": "The crystal's structure or ground state is in some doubt; see the notes after the results.", "values": {"plasma_frequency_eV": 6.51, "rms_fermi_velocity_1e5_m_per_s": 6.57, "resistivity_times_mean_free_path_1e-16_ohm_m2": 7.72, "lowest_plasma_frequency_eV": 6.48, "highest_plasma_frequency_eV": 6.52, "resistivity_times_mean_free_path_along_best_axis_1e-16_ohm_m2": 7.69, "resistivity_times_mean_free_path_along_worst_axis_1e-16_ohm_m2": 7.73}, "structure": {"cell": {"a": 4.561, "c": 3.233}, "sites": [["Sc", "2e", 0, 0.5, 0.5], ["Ni", "1a", 0, 0, 0], ["Pd", "1c", 0.5, 0.5, 0]], "relaxed_in": "r²SCAN", "starting_structure": "a calculated one from the Alexandria database"}, "ground_state": {"method": "r²SCAN", "program": "dft", "energy_above_hull_meV_per_atom": 20, "magnetic_order": "none"}, "notes_on_the_results": {"notes": ["The plasma frequency is 6.52 eV in the ab plane and 6.48 along c, with a root mean square of 6.51. On their own k-mesh, these sums have 0.63 states per eV and atom at the Fermi level.", "The resistivity times λ is 7.73 × 10⁻¹⁶ Ω m² in the ab plane and 7.69 along c, with a harmonic mean of 7.72.", "The remaining notes are on the crystal's structure and ground state.", "Another structure of this formula, one from Alexandria in space group P4/mmm too but with its atoms arranged differently, lies 19 meV per atom below the crystal."]}, "run_times": {"this_property": ["r²SCAN single point with band energies, 5 runs (4 atoms, 648 k-points): from 7 s (bands at 110 k-points) to 16 s (bands at 676 k-points) on 4 vCPUs (AMD EPYC), summing to 59 s.", "BoltzTraP2, band interpolation and Boltzmann transport, 3 runs (4 atoms, 5 bands): from 8 s (110 irreducible k-points) to 8 s (676 irreducible k-points) on 4 vCPUs (AMD EPYC), summing to 24 s.", "Together these used 5.5 vCPU-minutes."]}}